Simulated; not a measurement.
{"formula": "Tl3V5O14", "space_group": "P31m", "property": "piezoelectric response", "method": {"name": "r²SCAN, from the Berry phases and stresses of strained cells, the Born charges and the vibrations at Γ, at 0 K", "program": "dft", "known_error": "In our tests of r²SCAN on three crystals like wurtzite, d₃₃ was 2 to 20% from the measured one, and a soft crystal's coefficients, or those whose electrons' and atoms' parts largely cancel, can be much further off."}, "notes": ["The coefficients are the independent ones of one domain, in Voigt's notation, with x along a and y in the plane of a and b. e is for a held strain, and d for a free crystal. Both change sign in the inverted crystal.", "The values leave out spin–orbit coupling.", "The remaining notes are on the crystal's structure and ground state.", "In our tests on thirteen oxides of pentavalent V, the gap in r²SCAN was from 13% narrower than the measured one to 30% wider, and more often wider."], "values": {"largest_longitudinal_e_C_per_m2": 0.84, "largest_longitudinal_d_pC_per_N": 21.6, "largest_shear_d_pC_per_N": 43.2, "size_of_hydrostatic_d_pC_per_N": 14.3, "largest_longitudinal_g_mV_m_per_N": 165, "largest_thickness_coupling_k2_percent": 6.2, "largest_shear_thickness_coupling_k2_percent": 9.7, "largest_clamped_film_e31f_C_per_m2": 0.48, "largest_harvesting_figure_GPa": 1.2, "e_C_per_m2": {"e11": -0.22, "e15": 0.67, "e31": 0.35, "e33": 0.37}, "d_pC_per_N": {"d11": -3.9, "d15": 42.5, "d31": -0.1, "d33": 14.5}, "elastic_constants_GPa": {"C11": 140, "C12": 75.1, "C13": 25.5, "C33": 25.7, "C44": 16.0, "C15": 0.8}}, "structure": {"cell": {"a": 8.685, "c": 5.183}, "sites": [["Tl", "3c", 0.3889, 0, 0], ["V", "2b", "1/3", "2/3", 0.4713], ["V", "3c", 0.7719, 0, 0.4792], ["O", "2b", "1/3", "2/3", 0.7857], ["O", "3c", 0.1676, 0, 0.409], ["O", "3c", 0.7539, 0, 0.7856], ["O", "6d", 0.1688, 0.7072, 0.3558]], "relaxed_in": "r²SCAN", "starting_structure": "a measured one from the Crystallography Open Database"}, "ground_state": {"method": "r²SCAN", "program": "dft", "energy_above_hull_meV_per_atom": 0, "magnetic_order": "none"}, "notes_on_the_results": {"notes": ["The longitudinal e is largest in size along (x, y, z) = (−0.81, 0.00, 0.59), at +0.84 C/m². Of that, +0.35 comes from the electrons with the atoms held, and +0.49 from the atoms' shifts.", "A plate's most nearly longitudinal thickness vibration has a coupling k² of up to 6.2%, with the plate's normal along (x, y, z) = (−0.30, 0.00, 0.96). Along it, the static permittivity with the cell held is 11.2, and the stiffness against stretching is 32 GPa. A shear thickness vibration's k² is up to 9.7%, with the normal along (x, y, z) = (0.99, 0.00, 0.11). Its motion is along (x, y, z) = (−0.04, 0.00, 1.00), with an e of 0.67 C/m² in size and a stiffness at zero field of 15.9 GPa. The static permittivity along that normal is 30.1.", "In a film that its substrate holds in the plane, the transverse coefficient e₃₁,f, which is the charge on its faces for a stretch in the plane, is up to 0.48 C/m² in size, with the film's normal along (x, y, z) = (−0.87, 0.00, 0.48). With that normal, e₃₁,f is −0.48 C/m² for a stretch along (x, y, z) = (0.00, 1.00, 0.00), against −0.31 for one across that. Of the −0.48, +0.23 comes from the electrons with the atoms held, and −0.71 from the atoms' shifts. The harvesting figure e₃₁,f²/ε is up to 1.2 GPa, with the normal along (x, y, z) = (0.00, 0.54, 0.84), where e₃₁,f is 0.42 C/m² in size and the film's relative permittivity is 16.6.", "In size, the largest longitudinal d is 21.6 pC/N, along (x, y, z) = (−0.75, 0.00, 0.66). The largest voltage coefficient g of a plate with electrodes on its faces, which is d over the free crystal's permittivity, both along its normal, is 165 mV m/N, along c. The largest shear coefficient of any cut is 43.2 pC/N in size, with the field along the lattice's [1 −1 0], and the shear in a plane that contains the field. The hydrostatic coefficient, which is the polarisation that an equal pressure on all sides gives, is 14.3 pC/N in size. For a field along the polar axis, in whichever sense gives the larger result, the least of the three principal strain coefficients is −0.1 pC/N. That is no further from zero than its error of 0.8 pC/N, so its sign isn't settled."]}, "run_times": {"this_property": ["r²SCAN DFPT Γ-point phonons, permittivity and Born charges with their ground state (22 atoms, 54 k-points, further k-points of its own for the field's response): 93 s on 16 vCPUs (AMD EPYC).", "r²SCAN DFPT Γ-point phonons with their ground state (22 atoms, 225 k-points): 1.7 min on 16 vCPUs (AMD EPYC).", "r²SCAN single point with Berry-phase polarisation, 5 runs (22 atoms, 45 k-points): 18 to 27 s each on 4 vCPUs (AMD EPYC), summing to 1.9 min.", "Together these used 60 vCPU-minutes."]}}